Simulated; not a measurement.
{"material": "amorphous SiO₂/largely crystalline HfO₂ with an oxide layer of 50% Hg and 50% Ta", "family": "dipole layers between amorphous silica and largely crystalline hafnia", "design": {"dopant": "Hg", "codopant": "Ta", "share": 50}, "added_cations_1e14_per_cm2": {"Hg": 3.63, "Ta": 3.63}, "method": "Learned potentials made this structure. NEP89 quenched the two films, and PET-MAD relaxed them, and then, with every mass set to 25 u, melted the middle of the stack at 5000 K, held it at 3200 K for 4.5 ps, cooled it to 1400 K in 9 ps and then to 100 K, and relaxed it. r²SCAN at 500 eV (PAW, Γ point, dipole correction) then relaxed it for up to 12 steps, towards 0.12 eV/Å. Atoms tagged 0 stayed where the potentials put them, and those tagged 2 moved as one body. The undoped stacks' and crystalline oxides' values were calculated beforehand in the DFT code, with the same PAW files. A threshold shift is the vacuum step of a blank, which is the same stack with a layer of HfO₂, less this stack's.", "check_against_measurements": "This method missed its check: for six elements, differences between mean shifts were 0.32 V off, where 0.25 was allowed and predicting no change gives 0.44. That supports a large change's direction, and not its size. The other quantities are unchecked. No measured shift was compared for Hg.", "limits": "There is no silicon channel, gate metal or fixed charge, and the layer was put at the interface by hand. The potentials have no explicit long-range electrostatics. PET-MAD's energies favour large dipoles more than r²SCAN's do, so it probably exaggerates differences between layers. The slab's free faces can set its gap. The melt's height is fixed by an assumed volume for each oxide, which the added thickness mostly repeats.", "note": "This is one small glass. Its step scatters from glass to glass by 0.6 to 1.2 V, depending on the layer, so only the mean of many is a prediction. A state's shares are as the DFT code divides it among the atoms, and another division would give other shares.", "zero_of_the_shifts": "The blank only adds HfO₂ to HfO₂, which should shift nothing, yet its vacuum step lies 0.26 ± 0.05 V from that of the stack with no layer, for an unknown cause. So the zero of these shifts is unsure by about that much, and those from the blank were mostly more negative than the measured ones.", "r2SCAN": {"vacuum_step_hafnia_less_silica_eV": -1.429, "slab_gap_eV": 2.606, "highest_filled_state_shares": {"Si": 0.0, "O": 0.94, "Hf": 0.05, "Hg": 0.0, "Ta": 0.01}, "lowest_empty_state_shares": {"Si": 0.0, "O": 0.44, "Hf": 0.03, "Hg": 0.45, "Ta": 0.08}, "threshold_shift_V": -0.349, "largest_force_left_eV_per_angstrom": 0.12, "dopants": {"Hg": {"effective_coordination_number": 2.19, "oxygen_bond_angstrom": 2.032, "share_of_its_oxygens_on_Si": 0.12, "share_of_its_oxygens_on_Hf": 0.62}, "Ta": {"effective_coordination_number": 4.89, "oxygen_bond_angstrom": 1.933, "share_of_its_oxygens_on_Si": 0.0, "share_of_its_oxygens_on_Hf": 0.85}}, "Si_O_Si_bridges": 47, "oxygens_on_one_Si": 2, "O_O_bonds": 0}, "structure_from_the_learned_potentials": {"cell_angstrom": [10.5, 10.5, 30.0], "elements": "Si O O Si O O O O O O O O O O Si O O O O Si O Si O Si O O O Si O O Si O Si Si O O O O O Si O O Si Si Si Si Si O O O O O O Si Si O O O Si Si Si Si O O O O O O Si Si O O O O O Hf O O Hf Hf O O O Hf Hf O Hf O Hf O O Hf O O O O O O O O O O Hf Hf O Hf O Hf Hf Hf O O Hf O O O O O O O O Hf O O O O O O Hf O O Hf O Hf Hf O Hf O Hf Hf Hf O O O O O O O O O Hg Ta Ta O Ta O O Hg O Hg Ta O O O O Hg", "tags": "0110000011001011011111110101001001100110111010111110011011000011000001101222211212122212221112222212212111211111211122111211212112221111222121221111111111111111111111", "positions_angstrom": [[5.218, 5.362, 8.264], [1.403, 6.424, 12.016], [8.158, 3.877, 9.537], [4.324, 3.213, 6.376], [1.137, 1.319, 6.191], [6.629, 0.207, 6.394], [0.399, 10.289, 8.346], [4.559, 6.758, 7.706], [2.334, 4.853, 10.097], [1.743, 3.973, 12.6], [2.836, 3.386, 5.734], [2.194, 7.564, 6.921], [0.881, 8.149, 10.151], [7.838, 1.337, 8.511], [1.757, 3.406, 9.579], [9.797, 5.955, 10.333], [4.456, 1.588, 6.504], [9.116, 9.362, 10.108], [6.188, 6.749, 11.914], [9.011, 1.573, 12.442], [5.363, 5.352, 9.862], [4.411, 9.798, 9.707], [3.631, 0.104, 10.867], [6.173, 2.556, 12.038], [0.028, 6.51, 5.773], [9.37, 10.499, 12.597], [10.154, 7.907, 7.926], [0.198, 7.044, 11.134], [5.563, 3.87, 5.499], [4.366, 4.037, 7.798], [1.289, 2.66, 13.468], [4.326, 9.26, 6.553], [7.028, 4.199, 6.201], [9.548, 4.692, 9.347], [9.692, 7.832, 12.113], [3.38, 8.829, 8.917], [7.637, 2.713, 6.41], [5.436, 8.813, 10.472], [4.668, 2.019, 12.339], [1.472, 2.885, 6.47], [3.896, 5.488, 12.092], [7.375, 9.054, 12.148], [5.942, 8.348, 11.927], [0.607, 7.782, 6.603], [2.37, 5.153, 11.708], [0.201, 0.11, 6.724], [8.916, 9.201, 11.737], [6.171, 4.173, 12.167], [7.369, 9.873, 16.18], [7.457, 1.973, 12.91], [4.987, 8.782, 13.168], [1.792, 2.91, 8.062], [9.182, 0.542, 6.413], [5.404, 5.421, 11.477], [7.89, 2.292, 9.793], [9.522, 5.233, 7.823], [6.436, 2.158, 10.49], [2.614, 2.365, 10.455], [10.381, 8.952, 9.159], [7.81, 1.194, 6.909], [5.103, 0.162, 6.946], [3.623, 8.076, 7.492], [0.161, 3.593, 9.77], [9.014, 1.801, 10.841], [5.194, 0.178, 8.553], [0.514, 9.245, 5.889], [6.644, 5.122, 7.496], [0.252, 3.848, 5.997], [9.777, 5.136, 6.235], [3.279, 1.474, 11.642], [10.181, 2.401, 13.206], [8.309, 4.967, 5.514], [10.102, 0.565, 16.585], [5.395, 8.413, 22.676], [5.396, 5.694, 22.491], [1.898, 6.948, 24.073], [1.897, 5.695, 22.491], [3.094, 1.795, 20.559], [8.819, 1.267, 20.526], [5.393, 1.693, 24.065], [7.581, 9.711, 20.664], [3.643, 0.4, 24.429], [2.202, 0.342, 18.423], [7.144, 9.531, 22.962], [0.145, 4.286, 22.979], [1.892, 3.168, 22.683], [4.172, 8.62, 19.269], [7.142, 2.84, 24.499], [8.892, 1.693, 24.067], [8.895, 3.171, 22.686], [7.581, 6.808, 19.939], [2.33, 3.97, 16.594], [3.33, 2.912, 18.08], [7.144, 8.095, 24.495], [1.888, 0.444, 22.478], [8.899, 5.699, 22.498], [8.892, 0.446, 22.478], [1.897, 8.415, 22.675], [1.992, 5.151, 18.628], [0.143, 2.84, 24.501], [5.393, 0.442, 22.477], [7.008, 1.772, 20.849], [3.645, 4.283, 22.972], [1.784, 0.028, 20.34], [3.39, 4.513, 20.838], [9.446, 9.126, 16.217], [3.646, 8.096, 24.494], [8.981, 5.037, 20.081], [6.913, 10.229, 18.125], [1.876, 3.192, 19.749], [8.624, 0.683, 18.603], [5.249, 3.168, 19.669], [5.396, 6.947, 24.074], [8.6, 5.455, 18.165], [2.13, 8.283, 19.687], [4.342, 3.95, 16.138], [7.142, 0.398, 24.434], [3.648, 5.651, 24.446], [4.209, 6.812, 20.062], [8.512, 8.564, 18.193], [5.891, 5.167, 18.271], [3.646, 9.531, 22.958], [0.406, 4.364, 20.783], [8.943, 3.123, 16.124], [7.146, 5.652, 24.452], [8.999, 3.044, 19.25], [8.896, 8.418, 22.684], [10.447, 9.656, 20.828], [8.954, 8.301, 20.158], [5.395, 3.167, 22.68], [0.153, 5.652, 24.455], [1.892, 1.693, 24.066], [10.331, 6.772, 20.228], [5.07, 1.296, 20.597], [1.897, 6.32, 20.231], [6.247, 1.812, 17.4], [0.147, 9.533, 22.96], [0.14, 0.398, 24.435], [8.898, 6.95, 24.08], [5.361, 5.147, 20.313], [7.145, 4.285, 22.977], [2.354, 5.797, 15.557], [3.643, 2.841, 24.495], [0.15, 8.096, 24.494], [0.5, 1.657, 20.222], [3.732, 9.845, 20.903], [5.17, 0.073, 19.035], [0.611, 8.52, 17.135], [2.423, 10.268, 15.374], [7.202, 4.491, 20.931], [4.29, 6.491, 15.859], [7.287, 6.843, 17.776], [5.216, 3.302, 17.73], [0.838, 2.974, 17.776], [9.653, 2.16, 17.534], [2.168, 1.435, 12.824], [6.053, 8.299, 18.37], [8.902, 5.115, 15.793], [10.229, 8.641, 14.523], [1.041, 7.181, 14.816], [2.125, 9.635, 16.98], [8.638, 7.102, 16.2], [6.244, 6.772, 16.149], [1.586, 3.003, 15.019], [3.613, 8.526, 17.327], [6.083, 9.34, 14.733]]}, "structure_after_r2SCAN": {"cell_angstrom": [10.5, 10.5, 30.0], "elements": "Si O O Si O O O O O O O O O O Si O O O O Si O Si O Si O O O Si O O Si O Si Si O O O O O Si O O Si Si Si Si Si O O O O O O Si Si O O O Si Si Si Si O O O O O O Si Si O O O O O Hf O O Hf Hf O O O Hf Hf O Hf O Hf O O Hf O O O O O O O O O O Hf Hf O Hf O Hf Hf Hf O O Hf O O O O O O O O Hf O O O O O O Hf O O Hf O Hf Hf O Hf O Hf Hf Hf O O O O O O O O O Hg Ta Ta O Ta O O Hg O Hg Ta O O O O Hg", "tags": "0110000011001011011111110101001001100110111010111110011011000011000001101222211212122212221112222212212111211111211122111211212112221111222121221111111111111111111111", "positions_angstrom": [[5.218, 5.362, 8.264], [1.387, 6.391, 12.001], [8.134, 3.877, 9.54], [4.324, 3.213, 6.376], [1.137, 1.319, 6.191], [6.629, 0.207, 6.394], [0.399, 10.289, 8.346], [4.559, 6.758, 7.706], [2.312, 4.812, 10.104], [1.72, 3.934, 12.612], [2.836, 3.386, 5.734], [2.194, 7.564, 6.921], [0.887, 8.143, 10.141], [7.838, 1.337, 8.511], [1.727, 3.373, 9.584], [9.798, 5.94, 10.32], [4.456, 1.588, 6.504], [9.115, 9.353, 10.107], [6.15, 6.734, 11.924], [8.962, 1.544, 12.429], [5.345, 5.346, 9.862], [4.418, 9.792, 9.702], [3.638, 0.085, 10.868], [6.13, 2.536, 12.027], [0.028, 6.51, 5.773], [9.346, 10.478, 12.596], [10.154, 7.907, 7.926], [0.201, 7.03, 11.113], [5.563, 3.87, 5.499], [4.366, 4.037, 7.798], [1.232, 2.612, 13.457], [4.326, 9.26, 6.553], [7.028, 4.199, 6.201], [9.531, 4.677, 9.342], [9.695, 7.813, 12.089], [3.38, 8.829, 8.917], [7.637, 2.713, 6.41], [5.459, 8.801, 10.434], [4.622, 2.018, 12.333], [1.472, 2.885, 6.47], [3.87, 5.448, 12.094], [7.368, 9.014, 12.144], [5.928, 8.335, 11.9], [0.607, 7.782, 6.603], [2.344, 5.11, 11.716], [0.201, 0.11, 6.724], [8.908, 9.177, 11.737], [6.147, 4.153, 12.155], [7.214, 9.67, 16.231], [7.406, 1.934, 12.893], [4.938, 8.805, 13.093], [1.792, 2.91, 8.062], [9.182, 0.542, 6.413], [5.376, 5.405, 11.478], [7.855, 2.291, 9.79], [9.522, 5.233, 7.823], [6.396, 2.155, 10.475], [2.564, 2.318, 10.455], [10.381, 8.952, 9.159], [7.81, 1.194, 6.909], [5.103, 0.162, 6.946], [3.623, 8.076, 7.492], [0.129, 3.56, 9.756], [8.968, 1.775, 10.832], [5.194, 0.178, 8.553], [0.514, 9.245, 5.889], [6.644, 5.122, 7.496], [0.252, 3.848, 5.997], [9.777, 5.136, 6.235], [3.242, 1.443, 11.646], [10.126, 2.398, 13.16], [8.309, 4.967, 5.514], [9.986, 0.375, 16.572], [5.212, 8.187, 22.628], [5.213, 5.468, 22.444], [1.715, 6.723, 24.025], [1.714, 5.469, 22.444], [2.921, 1.574, 20.538], [8.663, 1.06, 20.483], [5.21, 1.467, 24.017], [7.411, 9.498, 20.564], [3.46, 0.174, 24.382], [2.04, 0.156, 18.391], [6.961, 9.305, 22.914], [-0.038, 4.06, 22.931], [1.709, 2.942, 22.635], [3.996, 8.395, 19.223], [6.959, 2.615, 24.451], [8.709, 1.467, 24.02], [8.712, 2.946, 22.638], [7.421, 6.58, 19.924], [2.173, 3.857, 16.627], [3.16, 2.724, 18.055], [6.961, 7.869, 24.447], [1.705, 0.219, 22.43], [8.716, 5.474, 22.45], [8.709, 0.22, 22.431], [1.714, 8.189, 22.627], [1.817, 4.973, 18.548], [-0.04, 2.614, 24.453], [5.21, 0.216, 22.43], [6.837, 1.541, 20.782], [3.462, 4.057, 22.924], [1.611, -0.212, 20.292], [3.188, 4.3, 20.785], [9.281, 8.94, 16.224], [3.463, 7.871, 24.446], [8.808, 4.811, 20.046], [6.763, 9.994, 18.189], [1.71, 2.956, 19.724], [8.489, 0.474, 18.561], [5.065, 2.969, 19.642], [5.213, 6.721, 24.026], [8.45, 5.242, 18.138], [1.951, 8.077, 19.637], [4.18, 3.825, 16.143], [6.959, 0.173, 24.386], [3.465, 5.426, 24.398], [4.014, 6.584, 20.018], [8.359, 8.338, 18.183], [5.751, 4.963, 18.25], [3.463, 9.306, 22.91], [0.245, 4.143, 20.734], [8.767, 2.917, 16.083], [6.963, 5.426, 24.404], [8.836, 2.831, 19.22], [8.713, 8.192, 22.636], [10.268, 9.433, 20.787], [8.795, 8.055, 20.143], [5.212, 2.942, 22.632], [-0.03, 5.427, 24.407], [1.709, 1.467, 24.018], [10.173, 6.546, 20.191], [4.894, 1.092, 20.555], [1.738, 6.097, 20.183], [6.08, 1.611, 17.393], [-0.036, 9.308, 22.912], [-0.043, 0.173, 24.387], [8.715, 6.724, 24.032], [5.187, 4.933, 20.275], [6.962, 4.06, 22.929], [2.211, 5.669, 15.522], [3.46, 2.615, 24.447], [-0.033, 7.87, 24.446], [0.331, 1.434, 20.187], [3.548, 9.608, 20.866], [4.992, -0.156, 19.017], [0.438, 8.319, 17.136], [2.231, 10.007, 15.317], [7.023, 4.267, 20.888], [4.159, 6.311, 15.79], [7.132, 6.627, 17.743], [5.051, 3.1, 17.701], [0.664, 2.792, 17.752], [9.492, 1.965, 17.492], [2.122, 1.389, 12.82], [5.893, 8.06, 18.374], [8.8, 4.923, 15.786], [10.028, 8.455, 14.526], [0.885, 7.032, 14.803], [1.945, 9.436, 16.95], [8.509, 6.899, 16.203], [6.104, 6.573, 16.121], [1.453, 2.912, 15.019], [3.435, 8.322, 17.291], [5.977, 9.235, 14.729]]}, "run_times": ["melt and quench of 2 cells with the learned potential PET-MAD, 64 runs (166 atoms): 2,967 to 5,848 s each on 4 vCPUs (AMD EPYC, Intel Xeon).", "r²SCAN relaxation, 120 runs (166 atoms): 178 to 1,209 s each on 16 vCPUs (AMD EPYC, Intel Xeon).", "HSE06 single point, 3 runs (166 atoms): 631 to 930 s each on 16 vCPUs (AMD EPYC, Intel Xeon)."]}